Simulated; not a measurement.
{"formula": "KNd3Te8", "space_group": "P2_1/c", "property": "band gap", "method": {"name": "HSE06, without phonons or spin–orbit coupling, but for the values that name the coupling", "program": "our DFT code", "known_error": "In our tests on six semiconductors with 4f electrons in the core, HSE06's gap was narrower than the measured one, mostly an edge of absorption, by 0.35 eV on average and by up to 0.6."}, "notes": ["HSE06's band edges were sought on its k-mesh, at points where the ground state's bands lie at or near their edges, and where its own levels pointed to a narrower gap. So a place that symmetry doesn't fix is usually taken from those bands, and is only rough.", "Real 4f levels can lie within the gap, and absorb light below it.", "Coordinates of k are in the reciprocal axes of the conventional cell.", "The remaining notes are on the crystal's structure and ground state.", "Nd is calculated as trivalent, with its 4f electrons held in the core, so their moment and levels are left out. Its PAW file is pslibrary's, regenerated with an added f projector that was set by agreement with VASP.", "The ground state's values with spin–orbit coupling are our DFT code's without it, plus the changes that VASP finds in r²SCAN, since our DFT code can't add it with our PAW files that hold 4f electrons in the core."], "caution": "The crystal's structure or ground state is in some doubt; see the notes after the results.", "values": {"band_gap_eV": 0.89, "gap_type": "indirect", "valence_top_at": "near k = (0.42, 0.5, 0.25)", "conduction_bottom_at": "zone-boundary point k = (0.5, 0, 0)", "least_direct_gap_eV": 0.92, "least_direct_gap_at": "zone-boundary point k = (0.5, 0, 0)", "band_gap_with_spin_orbit_eV": 0.66, "least_direct_gap_with_spin_orbit_eV": 0.68}, "structure": {"cell": {"a": 13.926, "b": 12.906, "c": 8.976, "beta": 99.24}, "sites": [["K", "4e", 0.0361, 0.091, 0.2591], ["Nd", "4e", 0.3438, 0.7492, 0.0864], ["Nd", "4e", 0.3475, 0.0849, 0.0799], ["Nd", "4e", 0.3496, 0.084, 0.5948], ["Te", "4e", 0.1568, 0.7243, 0.7896], ["Te", "4e", 0.1636, 0.5802, 0.5509], ["Te", "4e", 0.1644, 0.579, 0.0308], ["Te", "4e", 0.1656, 0.0967, 0.7911], ["Te", "4e", 0.1679, 0.2493, 0.542], ["Te", "4e", 0.4116, 0.5797, 0.8507], ["Te", "4e", 0.4136, 0.5855, 0.356], ["Te", "4e", 0.4171, 0.2454, 0.3545]], "relaxed_in": "r²SCAN+rVV10", "starting_structure": "a calculated one from the Materials Project"}, "ground_state": {"method": "r²SCAN+rVV10", "program": "our DFT code", "energy_above_hull_meV_per_atom": 0, "band_gap_eV": 0.6, "band_gap_with_spin_orbit_eV": 0.36, "magnetic_order_without_4f_moments": "none"}, "notes_on_the_results": {"notes": ["At their nearest, the two edges' k-points lie 0.30 Å⁻¹ apart.", "The gap with spin–orbit coupling is HSE06's, less the 0.23 eV that the coupling takes from the gap in VASP's r²SCAN on this structure. That is only an estimate, and may be too wide, since VASP's band edges weren't searched for. The least direct gap with it is estimated in the same way. The coupling can't be added in our DFT code, since our PAW files with 4f electrons in the core are only scalar-relativistic.", "The remaining notes are on the crystal's structure and ground state.", "The ground state's band edges weren't searched for again with spin–orbit coupling, so its gap with that may be too wide."]}, "run_times": {"this_property": ["Our DFT code, HSE06 single point with band energies (48 atoms, 4 k-points, bands at 3 k-points): 1.7 h on 32 vCPUs (AMD EPYC)."]}}